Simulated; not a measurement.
{"formula": "La2VIr3P4", "space_group": "P-4m2", "property": "orbital make-up of the electronic states", "method": {"name": "r²SCAN, with Löwdin's projections of the states", "program": "our DFT code", "known_error": "In our tests on 61 crystals, our DFT code and VASP agreed within 0.05 eV on a centre and 1 point on a share nine times in ten, but another choice of orbitals often changes a share by 10 to 60% of itself, and typically moves a centre by 0.1 eV, or by 0.3 for an early metal's d and 0.7 for a metal's p."}, "notes": ["Our DFT code projects the states on free atoms' orbitals, made orthogonal by Löwdin's method, and our own script averages over energy, so counts and shares are approximate.", "A shell's centre is the mean energy of the middle 80% of its filled states, over all its element's atoms, and its marks are the means around their 10% and 90% points. Its count includes its share of the bonds, so a formally empty shell has one too.", "Energies are from the Fermi level, and states are counted down to −12 eV, or −17 for La 5d, V 3d and P 3p. A shell may have gaps between its marks, so its centre is a mean and needn't be a level. Weight in a distant band can pull a mark far out, and the centre too.", "Densities of states are of both spins, and are converged to about 5%, except beside narrow peaks and in dips. Those at the Fermi level are averaged over about 0.1 eV, so beside a steep edge they take in its tail.", "The rest of the states lies in shells that aren't named, such as most elements' outer s, or in no orbital, as between the atoms. Most metals' empty p shells aren't projected on, so their neighbours' counts and shares take in part of that weight.", "The d shell of La is wide enough to take in part of the neighbours' states, so its weight in the filled states and at the Fermi level can be too high.", "The f shell of La is empty in the free atom, so its count is mixed in from other states, and its weight in the filled states and at the Fermi level depends much on the projection.", "These states are calculated without spin–orbit coupling, which would split Ir 5d.", "The remaining notes are on the crystal's structure and ground state.", "r²SCAN can give a metal moments that are too large, or that the real one lacks, and can choose the wrong order."], "values": {"filled_shells": {"La 5d": {"electrons_per_atom": 2.3, "centre_eV": -3.19, "lower_mark_eV": null, "upper_mark_eV": -0.6}, "La 4f": {"electrons_per_atom": 0.2, "centre_eV": -2.02, "lower_mark_eV": -5.9, "upper_mark_eV": -0.3}, "V 3d": {"electrons_per_atom": 4.0, "centre_eV": -1.65, "lower_mark_eV": -4.9, "upper_mark_eV": -0.4}, "Ir 5d": {"electrons_per_atom": 8.0, "centre_eV": -3.38, "lower_mark_eV": -6.1, "upper_mark_eV": -1.2}, "P 3p": {"electrons_per_atom": 3.5, "centre_eV": -4.64, "lower_mark_eV": -7.1, "upper_mark_eV": -1.3}}, "states_at_the_fermi_level_per_eV_per_atom": 0.37, "mean_states_per_eV_per_atom_in_ranges_from_the_fermi_level": {"−1.5 to 0 eV": 0.64, "−0.3 to 0 eV": 0.4, "0 to 0.3 eV": 0.35, "0 to 1.5 eV": 0.38}, "shares_at_the_fermi_level_percent": {"V 3d": 23, "Ir 5d": 23, "La 5d": 21, "P 3p": 18, "La 4f": 4, "the rest": 11}, "states_at_the_fermi_level_per_eV_per_atom_of_its_element": {"La 5d": 0.38, "La 4f": 0.07, "V 3d": 0.85, "Ir 5d": 0.28, "P 3p": 0.17}}, "structure": {"cell": {"a": 4.244, "c": 9.623}, "sites": [["La", "2g", 0, 0.5, 0.2617], ["V", "1a", 0, 0, 0], ["Ir", "1b", 0.5, 0.5, 0], ["Ir", "2g", 0, 0.5, 0.6084], ["P", "1c", 0.5, 0.5, 0.5], ["P", "1d", 0, 0, 0.5], ["P", "2g", 0, 0.5, 0.87]], "relaxed_in": "r²SCAN", "starting_structure": "a calculated one from the Alexandria database"}, "ground_state": {"method": "r²SCAN", "program": "our DFT code", "energy_above_hull_meV_per_atom": 24, "magnetic_order": "antiferromagnetic"}, "notes_on_the_results": {"notes": ["Part of La 5d lies far down, among the s bands, which pull its lower mark down to −9.7 eV, so that isn't given as a value.", "Within 1.5 eV of the Fermi level the density of states, per eV and atom and averaged over about 0.1 eV, is highest (0.86) at −0.85 eV. Within 1.5 eV of the Fermi level it is lowest (0.19) at +0.80 eV."]}, "run_times": {"this_property": ["Our DFT code, r²SCAN single point with density of states (20 atoms, 243 k-points, 1,024-point k-mesh for the density of states, spin-polarised): 2.1 min on 16 vCPUs (AMD EPYC)."]}}